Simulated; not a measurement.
{"formula": "Sc2Cu2Sn", "space_group": "P4/mbm", "property": "Mössbauer parameters", "of": {"nucleus": "119Sn"}, "method": {"name": "r²SCAN", "program": "dft", "known_error": "In our tests its isomer shifts missed 27 measured ones by 0.12 mm/s on average, and its splittings were typically a quarter off, and too large for tin(II)."}, "notes": ["The parameters are for atoms at rest. Velocities are for the γ ray of 23.87 keV. The splitting has the sign of eQVzz, for the excited level's tabulated quadrupole moment Q of −132 mb (Stone, IAEA, INDC(NDS)-0833, 2021).", "The isomer shift is against CaSnO₃ or SnO₂, from the density at the nucleus by a straight line that is fitted to the measured shifts of 27 sites. How well it ranks similar crystals hasn't been tested.", "Spin–orbit coupling is left out, which can move the gradients at and beside Sn. In our tests it moved some heavy elements' by next to nothing, and Bi's in Bi₂Se₃ by over half."], "values": {"sites": {"Sn": {"isomer_shift_mm_per_s": 1.66, "quadrupole_splitting_mm_per_s": -0.86, "Vzz_1e21_V_per_m2": 10.4, "asymmetry": 0, "Vzz_axis": "along c"}}}, "structure": {"cell": {"a": 7.109, "c": 3.53}, "sites": [["Sc", "4g", 0.1671, 0.6671, 0], ["Cu", "4h", 0.3767, 0.8767, 0.5], ["Sn", "2b", 0, 0, 0.5]], "relaxed_in": "r²SCAN", "starting_structure": "a calculated one from the Open Quantum Materials Database"}, "ground_state": {"method": "r²SCAN", "program": "dft", "energy_above_hull_meV_per_atom": 25, "magnetic_order": "none"}, "notes_on_the_results": {"notes": ["By Löwdin's projections, Sn's valence shell holds 1.46 s and 3.36 p electrons, of which the p orbital along the axis of Vzz holds 0.99 electrons, and the two across it 1.19 each on average. These counts move charge from anions to cations, so they compare only between sites with like neighbours, and to about 0.03 electron. In our tests such counts followed large changes of a gradient, but not always those of about 10%. In a few test crystals an s electron was worth about +3.6 mm/s of shift, and a p electron −0.4."]}, "run_times": {"this_property": ["r²SCAN single point with electric field gradients, 2 runs (10 atoms): 12 s (2,048 k-points) and 12 s (1,078 k-points) on 16 vCPUs (AMD EPYC).", "r²SCAN single point (10 atoms, 504 k-points): 31 s on 4 vCPUs (AMD EPYC).", "Together these used 8.5 vCPU-minutes."]}}